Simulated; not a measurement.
{"formula": "AgHgF4", "space_group": "I4/mcm", "property": "relaxed structure and formation energy", "method": {"name": "r²SCAN", "program": "dft", "known_error": "On oxides and halides in our tests, it missed measured formation enthalpies by 0.07 eV per atom and volumes by 1% on average. Its competing phases and elements may have used any of our builds. Put on one zero, their energies agreed within 0.13 meV per atom in nine of ten, but about one magnetic run in fifty ended in another state."}, "notes": ["A learned potential took the relaxation's first steps, and DFT finished it. No distortion of lower symmetry was looked for, except any that an order of spins or orbitals brings, so the crystal may be unstable against one.", "The values with spin–orbit coupling rest on a further run, with no atom moved and the spins started along c. All the others leave it out.", "The hull is built from a list of measured and predicted phases of these elements, in the same method. Most of those were relaxed by a learned potential and then loosely by DFT, which in a few left the potential's cell as it was.", "In our tests the cohesive energies of 22 transition metals missed by 0.4 eV per atom on average, and a compound carries its elements' errors in proportion.", "The formation energy is relative to fcc Ag, solid Hg and F₂ molecules.", "Our list of phases has no other structure of this formula, so none was compared.", "Its gap is called direct or indirect in the zone of the magnetic cell, which is twice as large as the crystal's primitive cell and folds its bands.", "r²SCAN can choose the wrong magnetic order, or give one to a crystal that really has none."], "caution": "Some of these results are doubtful; see the notes after them.", "values": {"formation_energy_eV_per_atom": -1.477, "energy_above_hull_meV_per_atom": 0, "cohesive_energy_eV_per_atom": 2.62, "band_gap_eV": 1.24, "gap_is_direct": false, "least_direct_gap_eV": 1.27, "density_g_per_cm3": 7.58, "volume_Å3_per_atom": 14.04, "magnetic_order": "antiferromagnetic", "kind_of_order_is_decided_in_this_method": true, "net_moment_μB_per_formula_unit": 0.0, "formation_energy_with_spin_orbit_eV_per_atom": -1.468, "band_gap_with_spin_orbit_eV": 1.2, "dimensions_of_bonding": 3, "is_polar": false, "nearest_neighbours_Å": {"Ag–F": 2.1, "Hg–F": 2.39}, "neighbours": {"Ag": "8 F (4 at 2.10 and 4 at 2.78 Å)", "Hg": "8 F at 2.39 Å", "F": "2 Ag at 2.10 and 2.78 Å and 2 Hg at 2.39 Å"}, "shortest_distances_of_other_pairs_Å": {"Ag–Hg": 3.9, "Ag–Ag": 3.92, "Hg–Hg": 3.92}, "lowest_mixture_of_other_formulas": [{"formula": "AgF2", "space_group": "Pbca", "share_of_atoms": 0.5, "formation_energy_eV_per_atom": -1.328, "structure_is_from": "the Materials Project"}, {"formula": "HgF2", "space_group": "Fm-3m", "share_of_atoms": 0.5, "formation_energy_eV_per_atom": -1.614, "structure_is_from": "the Materials Project"}], "energy_above_that_mixture_meV_per_atom": -6}, "structure": {"cell": {"a": 5.54, "c": 10.976}, "sites": [["Ag", "4d", 0, 0.5, 0], ["Hg", "4a", 0, 0, 0.25], ["F", "16l", 0.196, 0.696, 0.1307]], "relaxed_in": "r²SCAN", "before_relaxation": {"source": "a calculated one, made by putting other elements into a structure from the Materials Project or the Crystallography Open Database and relaxing it with the learned potential PET-OMat", "space_group": "I4/mcm", "cell": {"a": 5.666, "c": 11.153}, "sites": [["Ag", "4d", 0, 0.5, 0], ["Hg", "4a", 0, 0, 0.25], ["F", "16l", 0.1919, 0.6919, 0.1317]]}}, "notes_on_the_results": {"notes": ["Through its 8 F, Ag shares edges with 4 Ag and 8 Hg. Through its 8 F, Hg shares edges with 8 Ag and 4 Hg.", "The relaxed crystal is itself among the listed phases, one from Alexandria.", "Without a U, the gap in r²SCAN of a compound with moments on an open d shell can be several times too narrow."]}, "run_times": {"relaxation_and_ground_state": ["r²SCAN single point, 7 runs: from 3 s (12 atoms, 75 k-points, light settings) to 19 s (24 atoms, 64 k-points, spin-polarised, light settings) on 4 vCPUs, summing to 77 s.", "r²SCAN single point, 4 runs (spin-polarised): from 6 s (12 atoms, 256 k-points) to 9 s (24 atoms, 64 k-points, light settings) on 16 vCPUs, summing to 30 s.", "r²SCAN relaxation, 3 runs (spin-polarised): from 9 s (12 atoms, 147 k-points, 7 steps) to 43 s (24 atoms, 128 k-points, 3 steps) on 16 vCPUs, summing to 63 s.", "r²SCAN relaxation (12 atoms, 256 k-points, spin-polarised, 2 steps): 3 s on one H100 GPU.", "r²SCAN single point with band energies, 3 runs (24 atoms, 128 k-points, spin-polarised): from 10 s (bands at 23 k-points) to 27 s (bands at 44 k-points) on 16 vCPUs (AMD EPYC), summing to 50 s.", "r²SCAN single point with band energies (24 atoms, 16 k-points, bands at 12 k-points, spin-polarised): 20 s on 4 vCPUs (Intel Xeon Platinum 8375C).", "r²SCAN+SOC single point with band energies (24 atoms, 16 k-points, bands at 12 k-points): 3.9 min on 4 vCPUs (Intel Xeon 6975P-C).", "Together these used 60 vCPU-minutes and 3 s of an H100."]}}